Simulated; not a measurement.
{"formula": "FeZnSb6", "space_group": "C2/m", "property": "band gap", "method": {"name": "HSE06, without phonons or spin–orbit coupling", "program": "dft", "known_error": "In our tests HSE06 closed several narrow gaps, of up to 0.3 eV, and an optical one of 0.75 eV. A zero can also be false where the real crystal has a lower symmetry."}, "notes": ["The run keeps the crystal's symmetry, so it could miss a gap that needs orbitals or charges to order.", "The remaining notes are on the crystal's structure and ground state.", "r²SCAN puts the magnetic metals Cr, Fe and Co too low in energy beside many of their compounds, so one that has been made can seem unstable, most of all where that element is among its competing phases.", "r²SCAN+rVV10 can give a metal moments that are too large, or that the real one lacks, and can choose the wrong order."], "values": {"band_gap_eV": 0.0}, "structure": {"cell": {"a": 13.199, "b": 9.239, "c": 9.384, "beta": 134.4}, "sites": [["Fe", "4e", 0.25, 0.25, 0], ["Zn", "4f", 0.25, 0.25, 0.5], ["Sb", "4i", 0.1413, 0, 0.2915], ["Sb", "4i", 0.1748, 0, 0.0191], ["Sb", "8j", 0.0147, 0.3437, 0.858], ["Sb", "8j", 0.1525, 0.1593, 0.6677]], "relaxed_in": "r²SCAN+rVV10", "starting_structure": "a calculated one from the Alexandria database"}, "ground_state": {"method": "r²SCAN+rVV10", "program": "dft", "energy_above_hull_meV_per_atom": 108, "band_gap_eV": 0.0, "band_gap_with_spin_orbit_eV": 0.0, "magnetic_order": "antiferromagnetic"}, "run_times": {"this_property": ["HSE06 single point with band energies (32 atoms, 8 k-points, bands at 12 k-points, spin-polarised): 6.4 min on 32 vCPUs (Intel Xeon).", "HSE06 single point (32 atoms, 8 k-points, spin-polarised): 3.1 min on 32 vCPUs (Intel Xeon).", "Together these used 5.1 vCPU-hours."]}}